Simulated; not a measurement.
{"formula": "LaCuW2O8", "space_group": "P-1", "property": "relaxed structure and formation energy", "method": {"name": "r²SCAN", "program": "dft", "known_error": "On oxides and halides in our tests, it missed measured formation enthalpies by 0.07 eV per atom and volumes by 1% on average. Its competing phases and elements may have used any of our builds. Put on one zero, their energies agreed within 0.13 meV per atom in nine of ten, but about one magnetic run in fifty ended in another state."}, "notes": ["A learned potential took the relaxation's first steps, and DFT finished it. No distortion of lower symmetry was looked for, except any that an order of spins or orbitals brings, so the crystal may be unstable against one.", "The values with spin–orbit coupling rest on a further run, with no atom moved. All the others leave it out.", "The hull is built from a list of measured and predicted phases of these elements, in the same method. Most of those were relaxed by a learned potential and then loosely by DFT, which in a few left the potential's cell as it was.", "In our tests the cohesive energies of 22 transition metals missed by 0.4 eV per atom on average, and a compound carries its elements' errors in proportion.", "A label such as O1 counts that element's sites, in the structure's order.", "A crystal with this formula and space group has been made, but this one began from another, predicted structure, and needn't have the same arrangement of atoms.", "The formation energy is relative to double hcp La, fcc Cu, bcc W and O₂ molecules.", "r²SCAN binds monovalent Cu in oxides too weakly against divalent Cu and the metal, by about 0.1 eV for each Cu atom in our test against measurement. So it makes Cu₂O unstable against CuO and Cu, though the real one is stable.", "r²SCAN puts Cu's and Ag's filled d levels too high, so such a compound's gap is typically 0.8 to 1.5 eV too narrow, and can close."], "structure": {"cell": {"a": 4.969, "b": 6.058, "c": 6.368, "alpha": 109.22, "beta": 92.69, "gamma": 110}, "sites": [["La", "1a", 0, 0, 0], ["Cu", "1f", 0.5, 0, 0.5], ["W", "2i", 0.2441, 0.477, 0.6627], ["O", "2i", 0.022, 0.6854, 0.6568], ["O", "2i", 0.0174, 0.2599, 0.7705], ["O", "2i", 0.4694, 0.299, 0.5217], ["O", "2i", 0.4863, 0.7207, 0.9109]], "relaxed_in": "r²SCAN", "before_relaxation": {"source": "a calculated one from the Alexandria database", "space_group": "P-1", "cell": {"a": 5.131, "b": 6.112, "c": 6.428, "alpha": 108.18, "beta": 92.59, "gamma": 111.39}, "sites": [["La", "1a", 0, 0, 0], ["Cu", "1f", 0.5, 0, 0.5], ["W", "2i", 0.2497, 0.485, 0.6582], ["O", "2i", 0.0199, 0.685, 0.6601], ["O", "2i", 0.0283, 0.257, 0.7698], ["O", "2i", 0.4745, 0.3009, 0.5249], ["O", "2i", 0.4953, 0.7269, 0.908]]}}, "values": {"formation_energy_eV_per_atom": -2.455, "energy_above_hull_meV_per_atom": 26, "cohesive_energy_eV_per_atom": 6.33, "band_gap_eV": 1.58, "gap_is_direct": false, "least_direct_gap_eV": 1.74, "density_g_per_cm3": 6.93, "volume_Å3_per_atom": 13.94, "magnetic_order": "none", "formation_energy_with_spin_orbit_eV_per_atom": -2.445, "band_gap_with_spin_orbit_eV": 1.55, "least_direct_gap_with_spin_orbit_eV": 1.7, "dimensions_of_bonding": 3, "is_polar": false, "nearest_neighbours_Å": {"W–O": 1.77, "Cu–O": 1.83, "La–O": 2.42}, "neighbours": {"La": "6 O (2 at 2.42, 2 at 2.45 and 2 at 2.46 Å) [LaO₆ octahedron, angles 77 to 103°]", "Cu": "2 O at 1.83 Å (180° apart) [2 more O at 2.66 Å]", "W": "6 O at 1.77 to 2.27 Å [WO₆ octahedron, uneven bonds, angles 72 to 104°]", "O1": "2 W at 1.95 and 2.10 Å (107° apart) and 1 La at 2.42 Å", "O2 and O4": "1 W at 1.77 to 1.79 Å and 1 La at 2.45 to 2.46 Å", "O3": "1 Cu at 1.83 Å and 2 W at 1.87 and 2.27 Å"}, "shortest_distances_of_other_pairs_Å": {"W–W": 3.26, "Cu–W": 3.42, "La–W": 3.81, "La–Cu": 3.95}, "lowest_mixture_of_other_formulas": [{"formula": "La2W3O12", "space_group": "C2/c", "share_of_atoms": 0.708, "formation_energy_eV_per_atom": -2.867, "structure_is_from": "the Materials Project"}, {"formula": "WO3", "space_group": "Pbcn", "share_of_atoms": 0.167, "formation_energy_eV_per_atom": -2.313, "structure_is_from": "the Materials Project"}, {"formula": "CuO", "space_group": "C2/c", "share_of_atoms": 0.083, "formation_energy_eV_per_atom": -0.771, "structure_is_from": "the Materials Project"}, {"formula": "Cu", "share_of_atoms": 0.042}], "energy_above_that_mixture_meV_per_atom": 26}, "notes_on_the_results": {"notes": ["Through its 6 O, La shares corners with 8 W. Through its 6 O, W shares edges with 2 W, and corners with 4 La. That count leaves out Cu.", "Another structure of this formula, a measured one (COD 2002489) in space group P-1 too but with its atoms arranged differently, lies 13 meV per atom below the crystal. That structure has a formation energy of −2.468 eV per atom and 13.6 Å³ per atom, and is listed with 24 atoms in its primitive cell. On its own mesh of k-points, that structure's gap is 1.5 eV in r²SCAN.", "No moments survive from a start with parallel spins.", "The band gap is indirect, from the zone-boundary point k = (0.5, −0.5, 0) to a point near k = (0.19, −0.52, 0.57). The least direct gap lies at a point near k = (0.25, −0.52, 0.54). Here k is in the reciprocal axes of the conventional cell."]}, "run_times": {"relaxation_and_ground_state": ["The learned potential PET-MAD, first guess at the structure, which DFT may not use (12 atoms): 18 s on 4 vCPUs (AMD EPYC).", "r²SCAN single point, 2 runs (12 atoms): 7 s (36 k-points) and 20 s (64 k-points, spin-polarised) on 4 vCPUs (AMD EPYC).", "r²SCAN single point (12 atoms, 240 k-points): 11 s on 16 vCPUs (AMD EPYC).", "r²SCAN relaxation (12 atoms, 64 k-points, 6 steps): 13 s on 16 vCPUs (AMD EPYC).", "r²SCAN single point with band energies (12 atoms, 64 k-points, bands at 203 k-points): 11 s on 16 vCPUs (AMD EPYC).", "r²SCAN single point with band energies, 2 runs (12 atoms, 64 k-points): 10 s (bands at 15 k-points) and 12 s (bands at 37 k-points) on 4 vCPUs (AMD EPYC).", "r²SCAN+SOC single point with band energies (12 atoms, 36 k-points, bands at 15 k-points): 11 s on 16 vCPUs (AMD EPYC).", "Together these used 17 vCPU-minutes."]}}